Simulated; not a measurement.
{"formula": "CsRb2MoF6", "space_group": "P2_1/c", "property": "magnetic ground state among collinear orders", "method": {"name": "r²SCAN+U (U = 2.7 eV on Mo)", "program": "dft", "known_error": "On oxides and halides with a U in our tests, it told rightly whether a magnet has a net moment or is an antiferromagnet in 158 of 184, missed measured ordered moments by 0.3 μB on average, and gave an order to 10 of 11 that really have none. Its competing phases and elements may have used any of our builds. Put on one zero, their energies agreed within 0.13 meV per atom in nine of ten, but about one magnetic run in fifty ended in another state."}, "notes": ["The moments are spins alone, and a site's is that within a sphere whose radius is about 0.4 of its atom's shortest bond. That holds only a third to three quarters of a 4d or 5d ion's spin.", "A label such as F1 counts that element's sites, in the structure's order.", "The gap in r²SCAN+U may be too narrow, but a U on Mo or W can also open a gap in a crystal that is really a metal."], "caution": "Some of these results are doubtful; see the notes after them.", "structure": {"cell": {"a": 6.509, "b": 6.944, "c": 11.154, "beta": 124.31}, "sites": [["Cs", "2a", 0, 0, 0], ["Rb", "4e", 0.2234, 0.0479, 0.7398], ["Mo", "2d", 0.5, 0, 0.5], ["F", "4e", 0.2014, 0.1598, 0.4635], ["F", "4e", 0.2647, 0.7379, 0.9134], ["F", "4e", 0.4137, 0.0794, 0.2974]], "relaxed_in": "r²SCAN+U (U = 2.7 eV on Mo)", "starting_structure": "a calculated one from the Alexandria database"}, "values": {"magnetic_order": "ferromagnetic", "kind_of_order_is_decided_in_this_method": false, "net_moment_μB_per_formula_unit": 3.0, "magnetisation_T": 0.17, "site_moments_μB": {"Mo": 1.76, "F1": 0.03, "F3": 0.03}}, "ground_state": {"method": "r²SCAN+U", "program": "dft", "energy_above_hull_meV_per_atom": 25}, "notes_on_the_results": {"notes": ["The lowest orders that were compared lie within 1 meV per magnetic atom of each other, so in this method the crystal would order only below about 10 K, if at all, unless other pairs of spins couple more strongly.", "The magnetic order is undecided, since the lowest states are too close to rank with confidence. One of them has opposed spins and no net moment, and the values are for another.", "This is the lowest state found from nine collinear starts. An order that turns over less often, as with two layers up and two down, or unevenly, as with one spin in four, lies closer to parallel spins, at 0.0 meV per Mo with the full k-points, but isn't counted as the best other state. The gap depends on the order: in r²SCAN+U and on the same k-points, another state, with opposed spins and no net moment, has a gap that is 0.08 eV wider."]}}